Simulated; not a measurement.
{"formula": "BaMgAsF", "space_group": "P4/nmm", "property": "elastic stiffness", "method": {"name": "r²SCAN, from the stresses under strains of about 1% with the atoms relaxed, at 0 K", "program": "dft", "known_error": "In our tests of r²SCAN on semiconductors and insulators without moments, the bulk modulus was typically 6% from the measured one (167 crystals), and the shear modulus 4%, mostly too high (57)."}, "notes": ["The constants are the independent ones, in Voigt's notation, with x along a and y in the plane of a and b.", "The first three moduli are a polycrystal's, as Hill's means of Reuss's and Voigt's bounds, and they give the sound speeds and the Debye temperature. The hydrostatic bulk modulus is a single crystal's, in the limit of zero pressure. The minimum conductivity is Cahill's estimate of what vibrations alone would carry in the same solid fully disordered, at high temperature, and isn't the crystal's.", "An elastically stable crystal can still have unstable vibrations.", "The remaining notes are on the crystal's structure and ground state.", "The gap in r²SCAN is typically 20 to 30% too narrow, by our tests."], "values": {"bulk_modulus_GPa": 48.5, "shear_modulus_GPa": 29.6, "young_modulus_GPa": 73.8, "poisson_ratio": 0.25, "elastically_stable": true, "elastic_constants_GPa": {"C11": 105, "C12": 17.2, "C13": 33.1, "C33": 64.0, "C44": 29.9, "C66": 29.8}, "density_g_per_cm3": 4.57, "hydrostatic_bulk_modulus_GPa": 47.9, "bulk_modulus_bounds_GPa": [47.9, 49.1], "shear_modulus_bounds_GPa": [28.5, 30.7], "universal_anisotropy_index": 0.4, "bulk_over_shear_modulus": 1.64, "young_moduli_along_x_y_z_GPa": [88.3, 88.3, 46.1], "linear_compressibilities_along_x_y_z_per_TPa": [5.46, 5.46, 9.97], "longitudinal_sound_speed_km_per_s": 4.39, "transverse_sound_speed_km_per_s": 2.55, "mean_sound_speed_km_per_s": 2.82, "debye_temperature_K": 295, "minimum_lattice_thermal_conductivity_W_per_m_K": 0.65}, "structure": {"origin_choice": 2, "cell": {"a": 4.397, "c": 9.608}, "sites": [["Ba", "2c", 0.25, 0.25, 0.346], ["Mg", "2a", 0.75, 0.25, 0], ["As", "2c", 0.25, 0.25, 0.8401], ["F", "2b", 0.75, 0.25, 0.5]], "relaxed_in": "r²SCAN", "starting_structure": "a calculated one, made by putting other elements into a structure from the Materials Project or the Crystallography Open Database and relaxing it with the learned potential PET-OMat"}, "ground_state": {"method": "r²SCAN", "program": "dft", "energy_above_hull_meV_per_atom": 0, "magnetic_order": "none"}, "run_times": {"this_property": ["r²SCAN relaxation in a fixed cell for the elastic constants, 2 runs (8 atoms, 100 k-points, 4 steps): 8 to 11 s each on 16 vCPUs (AMD EPYC).", "r²SCAN relaxation in a fixed cell for the elastic constants, 3 runs (8 atoms, 100 k-points): from 12 s (2 steps) to 25 s (4 steps) on 4 vCPUs (AMD EPYC), summing to 59 s.", "Together these used 9.0 vCPU-minutes."]}}